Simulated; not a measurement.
{"material": "amorphous SiO₂/largely crystalline HfO₂ with an oxide layer of 75% Lu and 25% Dy", "family": "dipole layers between amorphous silica and largely crystalline hafnia", "design": {"dopant": "Dy", "codopant": "Lu", "share": 75}, "added_cations_1e14_per_cm2": {"Dy": 1.81, "Lu": 5.44}, "method": "Learned potentials made this structure. NEP89 quenched the two films, and PET-MAD relaxed them, and then, with every mass set to 25 u, melted the middle of the stack at 5000 K, held it at 3200 K for 4.5 ps, cooled it to 1400 K in 9 ps and then to 100 K, and relaxed it. r²SCAN in our DFT code at 500 eV (PAW, Γ point, dipole correction) then relaxed it for up to 12 steps, towards 0.12 eV/Å. Atoms tagged 0 stayed where the potentials put them, and those tagged 2 moved as one body. The undoped stacks' and crystalline oxides' values were calculated beforehand in our DFT code, with the same PAW files. A threshold shift is the vacuum step of a blank, which is the same stack with a layer of HfO₂, less this stack's. The learned potential is poor for open 4f shells, so it melted Y in place of Dy, and only the DFT relaxation tells the two apart. There Dy is trivalent, with its 4f electrons held in the core, so their levels are left out of the gap.", "check_against_measurements": "This method missed its check: for six elements, differences between mean shifts were 0.32 V off, where 0.25 was allowed and predicting no change gives 0.44. That supports a large change's direction, and not its size. The other quantities are unchecked. Measured with Dy alone, in other stacks: about −0.25 V from a 1 nm cap, of which an unknown share reached the interface (Van Elshocht et al., Journal of Vacuum Science and Technology B 27, 209, 2009). No measured shift was compared for Lu.", "limits": "There is no silicon channel, gate metal or fixed charge, and the layer was put at the interface by hand. The potentials have no explicit long-range electrostatics. PET-MAD's energies favour large dipoles more than r²SCAN's do, so it probably exaggerates differences between layers. The slab's free faces can set its gap. The melt's height is fixed by an assumed volume for each oxide, which the added thickness mostly repeats.", "note": "This is one small glass. Its step scatters from glass to glass by 0.6 to 1.2 V, depending on the layer, so only the mean of many is a prediction. A state's shares are as our DFT code divides it among the atoms, and another division would give other shares.", "caution": "Some of these results are doubtful; see the notes after them.", "zero_of_the_shifts": "The blank only adds HfO₂ to HfO₂, which should shift nothing, yet its vacuum step lies 0.26 ± 0.05 V from that of the stack with no layer, for an unknown cause. So the zero of these shifts is unsure by about that much, and those from the blank were mostly more negative than the measured ones.", "threshold_shift_of_all_cells_V": {"mean": -0.384, "standard_error": 0.072, "cells": 127, "mean_from_the_stack_with_no_layer": -0.117}, "r2SCAN": {"vacuum_step_hafnia_less_silica_eV": -1.502, "slab_gap_eV": 4.127, "highest_filled_state_shares": {"O": 0.89, "Si": 0.01, "Hf": 0.02, "Lu": 0.07, "Dy": 0.01}, "lowest_empty_state_shares": {"O": 0.39, "Si": 0.0, "Hf": 0.61, "Lu": 0.0, "Dy": 0.0}, "threshold_shift_V": -0.121, "largest_force_left_eV_per_angstrom": 0.587, "dopants": {"Dy": {"effective_coordination_number": 5.67, "oxygen_bond_angstrom": 2.296, "share_of_its_oxygens_on_Si": 0.18, "share_of_its_oxygens_on_Hf": 0.82}, "Lu": {"effective_coordination_number": 5.43, "oxygen_bond_angstrom": 2.22, "share_of_its_oxygens_on_Si": 0.48, "share_of_its_oxygens_on_Hf": 0.66}}, "Si_O_Si_bridges": 41, "oxygens_on_one_Si": 14, "O_O_bonds": 0}, "structure_from_the_learned_potentials": {"cell_angstrom": [10.5, 10.5, 29.0], "elements": "O Si O Si O O O Si Si Si Si O O O O O O O Si O O O O O O O O Si Si O O O Si Si Si Si O O O O O Si O Si Si O O Si O O O Si Si Si O O Si O O O O O O O O O O Si Si O O Si O O O O Hf O Hf O Hf O O O O O O O Hf O O O O Hf O Hf Hf Hf Hf Hf O O O O O O O O Hf Hf O O O O O O O O Hf Hf O O Hf O Hf O O Hf O Hf O Hf O O Hf O Hf O Hf Hf O Hf O O O O O O Lu O O O Lu Lu O Lu Dy Lu O O Lu O Dy O", "tags": "11100011011101111000110011011101001011001111000111100000000100000100000112211211111112122112122122112222121111211122211212222222211211212212112211111111111111111111", "positions_angstrom": [[0.906, 8.639, 12.175], [0.282, 4.606, 10.151], [6.494, 6.368, 10.914], [8.991, 2.382, 6.344], [5.299, 9.043, 7.243], [9.316, 6.219, 5.258], [5.137, 9.56, 14.718], [6.904, 0.675, 10.059], [4.609, 7.704, 7.826], [1.299, 7.939, 13.578], [4.421, 1.3, 11.58], [1.648, 10.276, 10.199], [9.418, 9.768, 7.605], [5.216, 2.931, 15.966], [7.089, 9.918, 11.029], [0.536, 4.749, 11.707], [4.416, 5.088, 9.455], [3.86, 3.095, 8.131], [1.38, 1.75, 6.703], [6.755, 5.609, 5.25], [2.279, 6.671, 13.355], [4.622, 7.638, 9.46], [10.026, 8.776, 5.257], [5.055, 3.831, 5.992], [4.183, 5.096, 14.324], [8.06, 1.804, 10.146], [8.08, 2.36, 7.698], [4.967, 6.308, 10.322], [0.404, 9.639, 11.019], [6.638, 4.604, 13.077], [10.437, 7.407, 7.456], [5.645, 1.571, 10.609], [5.292, 5.45, 5.924], [2.692, 6.386, 6.275], [2.593, 0.834, 9.428], [8.342, 5.941, 8.884], [4.392, 5.913, 11.835], [9.873, 5.847, 9.556], [0.071, 2.704, 6.616], [8.96, 0.892, 5.639], [1.896, 4.421, 9.685], [1.097, 2.145, 14.769], [7.683, 4.497, 9.551], [9.155, 0.479, 13.148], [9.948, 10.167, 6.107], [8.339, 5.241, 7.443], [8.464, 3.611, 5.425], [8.434, 3.05, 9.192], [10.018, 3.303, 9.506], [9.963, 0.256, 11.747], [10.224, 1.308, 14.133], [4.161, 2.634, 6.609], [5.199, 0.071, 7.758], [8.218, 5.172, 5.824], [0.951, 0.298, 6.105], [2.693, 2.35, 5.937], [10.4, 7.28, 5.825], [2.547, 5.174, 7.368], [3.906, 0.121, 8.736], [10.14, 8.769, 9.906], [8.208, 7.57, 8.724], [5.4, 6.366, 7.291], [3.919, 6.022, 5.241], [6.625, 0.3, 8.466], [1.715, 1.569, 8.266], [3.111, 1.77, 10.701], [4.995, 1.237, 6.632], [9.597, 8.398, 8.455], [3.162, 4.442, 8.696], [3.12, 7.67, 7.169], [1.366, 6.71, 5.423], [6.014, 5.929, 12.486], [10.268, 7.845, 17.91], [1.712, 9.769, 23.755], [1.713, 6.271, 23.759], [0.202, 4.616, 18.095], [4.028, 4.459, 19.575], [1.711, 2.769, 23.755], [6.353, 9.802, 17.88], [0.074, 6.317, 20.165], [3.976, 1.16, 19.582], [2.83, 2.865, 19.865], [7.499, 8.495, 18.963], [7.671, 9.944, 16.454], [10.229, 9.732, 19.968], [4.118, 4.521, 21.746], [3.377, 6.517, 16.421], [9.367, 4.527, 21.744], [2.863, 8.02, 23.331], [5.078, 1.003, 17.843], [2.881, 6.112, 19.572], [9.371, 8.019, 21.746], [2.856, 4.147, 17.666], [2.86, 1.02, 23.328], [6.638, 1.022, 21.942], [4.138, 4.591, 16.217], [0.277, 9.769, 22.226], [5.528, 6.271, 22.23], [3.971, 7.901, 19.612], [9.266, 7.84, 19.643], [9.364, 1.026, 21.743], [1.392, 4.521, 21.941], [9.404, 9.773, 23.694], [9.402, 2.774, 23.695], [10.478, 2.79, 20.14], [9.405, 6.271, 23.701], [7.472, 6.847, 16.521], [7.344, 0.812, 18.798], [3.638, 0.057, 14.026], [9.479, 4.586, 19.599], [6.642, 4.522, 21.94], [5.532, 4.702, 17.893], [5.368, 2.76, 19.927], [5.166, 8.06, 17.965], [4.114, 1.021, 21.745], [6.964, 6.271, 23.758], [4.154, 9.772, 23.703], [1.632, 3.398, 13.978], [6.43, 2.61, 17.742], [8.109, 1.022, 23.327], [2.331, 8.451, 18.587], [4.154, 6.268, 23.699], [8.114, 8.02, 23.33], [1.397, 8.02, 21.939], [2.86, 4.519, 23.329], [6.961, 2.773, 23.757], [6.644, 8.02, 21.941], [5.524, 2.772, 22.229], [6.963, 9.77, 23.756], [8.982, 1.362, 19.717], [2.294, 0.686, 18.549], [5.525, 9.77, 22.23], [10.13, 1.099, 18.182], [4.908, 9.792, 20.022], [0.275, 2.771, 22.226], [8.678, 9.535, 13.789], [8.112, 4.522, 23.329], [1.389, 1.02, 21.939], [0.858, 9.793, 18.14], [0.277, 6.272, 22.23], [8.109, 3.161, 19.036], [6.598, 6.577, 18.187], [4.119, 8.026, 21.748], [4.151, 2.77, 23.698], [0.09, 9.864, 16.341], [4.284, 10.241, 12.103], [2.322, 1.121, 14.994], [8.132, 6.061, 19.37], [6.42, 2.811, 14.139], [4.568, 1.974, 13.081], [7.725, 1.276, 13.262], [6.041, 7.299, 13.372], [2.416, 4.731, 12.652], [1.29, 2.711, 18.241], [2.495, 8.922, 14.224], [6.616, 9.407, 12.999], [1.59, 6.345, 17.851], [9.248, 1.076, 16.204], [5.343, 6.302, 20.077], [0.476, 2.482, 16.213], [4.033, 7.288, 14.552], [0.142, 7.524, 14.568], [9.077, 8.258, 15.807], [7.647, 2.485, 16.192]]}, "structure_after_r2SCAN": {"cell_angstrom": [10.5, 10.5, 29.0], "elements": "O Si O Si O O O Si Si Si Si O O O O O O O Si O O O O O O O O Si Si O O O Si Si Si Si O O O O O Si O Si Si O O Si O O O Si Si Si O O Si O O O O O O O O O O Si Si O O Si O O O O Hf O Hf O Hf O O O O O O O Hf O O O O Hf O Hf Hf Hf Hf Hf O O O O O O O O Hf Hf O O O O O O O O Hf Hf O O Hf O Hf O O Hf O Hf O Hf O O Hf O Hf O Hf Hf O Hf O O O O O O Lu O O O Lu Lu O Lu Dy Lu O O Lu O Dy O", "tags": "11100011011101111000110011011101001011001111000111100000000100000100000112211211111112122112122122112222121111211122211212222222211211212212112211111111111111111111", "positions_angstrom": [[0.695, 8.978, 12.359], [0.262, 4.588, 10.146], [6.429, 6.478, 10.923], [8.991, 2.382, 6.344], [5.299, 9.043, 7.243], [9.316, 6.219, 5.258], [4.971, 9.883, 15.007], [6.811, 0.754, 10.043], [4.609, 7.704, 7.826], [1.269, 8.233, 13.685], [4.305, 1.417, 11.569], [1.669, 10.152, 10.123], [9.418, 9.768, 7.605], [4.649, 2.964, 15.55], [7.003, 10.048, 11.062], [0.472, 4.689, 11.72], [4.436, 5.097, 9.415], [3.86, 3.095, 8.131], [1.38, 1.75, 6.703], [6.755, 5.609, 5.25], [2.269, 7.042, 13.221], [4.573, 7.676, 9.438], [10.026, 8.776, 5.257], [5.055, 3.831, 5.992], [4.212, 5.429, 14.121], [7.928, 1.913, 10.166], [8.08, 2.36, 7.698], [4.956, 6.346, 10.264], [0.342, 9.715, 10.959], [6.663, 4.966, 13.099], [10.437, 7.407, 7.456], [5.508, 1.614, 10.552], [5.292, 5.45, 5.924], [2.692, 6.386, 6.275], [2.563, 0.782, 9.4], [8.342, 5.941, 8.884], [4.291, 6.031, 11.732], [9.872, 5.837, 9.558], [0.071, 2.704, 6.616], [8.96, 0.892, 5.639], [1.902, 4.457, 9.712], [0.88, 2.533, 14.527], [7.648, 4.541, 9.554], [9.098, 0.794, 12.771], [9.948, 10.167, 6.107], [8.339, 5.241, 7.443], [8.464, 3.611, 5.425], [8.391, 3.094, 9.178], [9.984, 3.298, 9.498], [9.876, 0.47, 11.373], [10.201, 1.763, 13.587], [4.161, 2.634, 6.609], [5.199, 0.071, 7.758], [8.218, 5.172, 5.824], [0.951, 0.298, 6.105], [2.693, 2.35, 5.937], [10.4, 7.28, 5.825], [2.547, 5.174, 7.368], [3.906, 0.121, 8.736], [10.144, 8.698, 9.926], [8.208, 7.57, 8.724], [5.4, 6.366, 7.291], [3.919, 6.022, 5.241], [6.625, 0.3, 8.466], [1.715, 1.569, 8.266], [2.978, 1.734, 10.68], [4.995, 1.237, 6.632], [9.597, 8.398, 8.455], [3.162, 4.442, 8.696], [3.12, 7.67, 7.169], [1.366, 6.71, 5.423], [5.848, 6.187, 12.514], [9.54, 8.125, 17.438], [0.92, 10.007, 23.256], [0.92, 6.509, 23.26], [-0.497, 4.863, 17.627], [3.295, 4.684, 19.045], [0.918, 3.006, 23.256], [5.776, 9.96, 17.073], [-0.741, 6.566, 19.687], [3.302, 1.339, 19.087], [2.156, 3.067, 19.472], [6.719, 8.69, 18.402], [7.36, 10.194, 15.881], [9.466, 9.972, 19.482], [3.325, 4.759, 21.246], [2.806, 6.49, 16.069], [8.574, 4.764, 21.245], [2.07, 8.257, 22.831], [4.411, 1.104, 17.347], [2.146, 6.345, 19.059], [8.578, 8.256, 21.247], [2.198, 4.286, 17.291], [2.067, 1.257, 22.828], [5.845, 1.259, 21.443], [3.381, 4.531, 15.674], [-0.516, 10.007, 21.726], [4.735, 6.508, 21.73], [3.245, 8.141, 19.086], [8.479, 8.085, 19.136], [8.571, 1.263, 21.244], [0.6, 4.759, 21.442], [8.611, 10.011, 23.194], [8.609, 3.011, 23.196], [9.738, 3.017, 19.66], [8.612, 6.508, 23.202], [6.472, 7.423, 15.903], [6.688, 0.949, 18.183], [3.545, 0.431, 14.194], [8.747, 4.82, 19.098], [5.849, 4.76, 21.44], [4.845, 4.852, 17.379], [4.672, 2.949, 19.387], [4.39, 8.312, 17.369], [3.321, 1.258, 21.246], [6.172, 6.508, 23.259], [3.362, 10.01, 23.204], [1.832, 3.874, 14.204], [5.756, 2.77, 17.377], [7.316, 1.259, 22.828], [1.622, 8.653, 18.04], [3.362, 6.506, 23.199], [7.321, 8.258, 22.83], [0.604, 8.258, 21.44], [2.067, 4.756, 22.83], [6.168, 3.01, 23.257], [5.852, 8.257, 21.442], [4.731, 3.01, 21.73], [6.17, 10.007, 23.257], [8.265, 1.55, 19.19], [1.595, 0.906, 18.123], [4.732, 10.007, 21.731], [9.454, 1.353, 17.669], [4.114, 9.992, 19.6], [-0.518, 3.009, 21.727], [8.682, 9.849, 13.463], [7.319, 4.759, 22.83], [0.596, 1.258, 21.439], [0.184, 10.038, 17.691], [-0.516, 6.51, 21.73], [7.363, 3.347, 18.668], [5.811, 6.785, 17.637], [3.326, 8.264, 21.249], [3.358, 3.008, 23.198], [-0.374, 10.16, 15.843], [4.295, 10.439, 12.326], [1.995, 1.418, 14.833], [7.432, 6.271, 18.655], [6.196, 3.161, 13.985], [4.36, 2.284, 12.948], [7.677, 1.578, 13.161], [5.83, 7.645, 13.241], [2.387, 5.112, 12.506], [0.61, 2.942, 17.901], [2.464, 9.226, 14.312], [6.494, 9.696, 13.021], [0.911, 6.569, 17.251], [8.774, 1.387, 15.595], [4.624, 6.563, 19.527], [-0.016, 2.833, 15.794], [4.025, 7.57, 14.738], [0.204, 7.666, 14.754], [8.689, 8.488, 15.36], [7.157, 2.781, 15.891]]}, "notes_on_the_results": {"known_limit": "Where our DFT code holds a lanthanide's 4f shell in the core, it uses pslibrary's PAW files with an added f projector. That projector was set by agreement with VASP, so a repeat in VASP isn't wholly independent. "}, "run_times": ["melt and quench of 2 cells with the learned potential PET-MAD, 64 runs (164 atoms): 2,667 to 5,602 s each on 4 vCPUs (AMD EPYC, Intel Xeon).", "r²SCAN relaxation in our DFT code, 127 runs (164 atoms): 112 to 2,844 s each on 16 vCPUs (AMD EPYC, Intel Xeon).", "HSE06 single point in our DFT code, 4 runs (164 atoms): 563 to 2,771 s each on 16 vCPUs (AMD EPYC, Intel Xeon)."]}